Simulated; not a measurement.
{"formula": "CaIn2N2", "space_group": "R-3m", "property": "electron–phonon coupling and superconductivity", "method": {"name": "An attempt at harmonic phonons and their coupling to the electrons by linear response in r²SCAN, without spin–orbit coupling", "program": "dft", "known_error": "In our tests on 39 superconductors it gave 0.3 to 5.5 times the measured transition temperature, and typically 1.3 times, on 20 its λ was typically 1.5 times the value inferred from experiment, and a few metals that hardly superconduct, or don't, got transitions of up to 12 K."}, "caution": "The crystal's structure or ground state is in some doubt; see the notes after the results.", "values": {"electron_phonon_coupling_lambda": null, "superconducting_temperature_K": null}, "structure": {"cell": {"a": 3.411, "c": 23.453}, "sites": [["Ca", "3a", 0, 0, 0], ["In", "6c", 0, 0, 0.2218], ["N", "6c", 0, 0, 0.3983]], "relaxed_in": "r²SCAN", "starting_structure": "a calculated one from the Materials Project"}, "ground_state": {"method": "r²SCAN", "program": "dft", "energy_above_hull_meV_per_atom": 81, "magnetic_order": "none"}, "notes_on_the_results": {"notes": ["No value is given. On its mesh of k-points, and without spin–orbit coupling, r²SCAN gives it a gap of about 0.4 eV, so the linear response wasn't started. The crystal may be a semiconductor, or a semimetal whose small pockets that mesh misses.", "The remaining notes are on the crystal's structure and ground state.", "The crystal lies 81 meV per atom above another structure of this formula, one from our own calculations in space group R-3m too but with its atoms arranged differently.", "The ground state's bands, in r²SCAN, touch or overlap only slightly, and that functional can close a real gap."]}, "run_times": {"this_property": ["r²SCAN single point, 2 runs (5 atoms): 3 s (121 k-points) and 6 s (578 k-points) on 4 vCPUs.", "r²SCAN relaxation (5 atoms, 338 k-points, 3 steps): 8 s on 4 vCPUs (Intel Xeon).", "Together these used 68 vCPU-seconds."]}}